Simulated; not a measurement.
{"formula": "Nb5Mn4Fe", "space_group": "P4/mmm", "property": "Bader charges", "method": {"name": "r²SCAN, with Bader's analysis of the density", "program": "our DFT code", "known_error": "In our tests on over 100 crystals, our DFT code's and VASP's mean charges of an element differed by 0.01 e in the median, and by about 0.3 e at most, in perchlorates, where our DFT code's match a calculation with all the electrons."}, "notes": ["A Bader charge is not an oxidation state: in a salt it's usually smaller, and in an alloy it also counts how the atoms share the space.", "Our own script averages the atoms' charges, and gives any maximum of the density on a bond between two like atoms of a non-metal or metalloid to those atoms.", "Electrons between the atoms, as in an electride, count as an atom's unless the density has a maximum there.", "The remaining notes are on the crystal's structure and ground state.", "r²SCAN puts the magnetic metals Cr, Fe and Co too low in energy beside many of their compounds, so one that has been made can seem unstable, most of all where that element is among its competing phases.", "r²SCAN can give a metal moments that are too large, or that the real one lacks, and can choose the wrong order."], "caution": "The crystal's structure or ground state is in some doubt; see the notes after the results.", "structure": {"cell": {"a": 3.056, "c": 15.28}, "sites": [["Nb", "1a", 0, 0, 0], ["Nb", "2g", 0, 0, 0.1996], ["Nb", "2g", 0, 0, 0.3989], ["Mn", "2h", 0.5, 0.5, 0.0997], ["Mn", "2h", 0.5, 0.5, 0.2995], ["Fe", "1d", 0.5, 0.5, 0.5]], "relaxed_in": "r²SCAN", "starting_structure": "a calculated one from the Alexandria database"}, "values": {"mean_charges_e": {"Nb": 0.74, "Mn": -0.73, "Fe": -0.77}, "mean_basin_volumes_Å3": {"Nb": 14.3, "Mn": 14.2, "Fe": 14.3}}, "ground_state": {"method": "r²SCAN", "program": "our DFT code", "energy_above_hull_meV_per_atom": 78, "magnetic_order": "ferromagnetic", "kind_of_order_is_decided_in_this_method": false}, "notes_on_the_results": {"notes": ["The remaining notes are on the crystal's structure and ground state.", "The magnetic order is undecided, since the lowest states are too close to rank with confidence."]}, "run_times": {"this_property": ["Our DFT code, r²SCAN single point with Bader charges (10 atoms, 1,024 k-points, spin-polarised): 22 s on 16 vCPUs (AMD EPYC)."]}}